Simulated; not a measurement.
{"formula": "BaCaCu2Ga2", "space_group": "P-3m1", "property": "orbital make-up of the electronic states", "method": {"name": "r²SCAN, with Löwdin's projections of the states", "program": "our DFT code", "known_error": "In our tests on 61 crystals, our DFT code and VASP agreed within 0.05 eV on a centre and 1 point on a share nine times in ten, but another choice of orbitals often changes a share by 10 to 60% of itself, and typically moves a centre by 0.1 eV, or by 0.3 for an early metal's d and 0.7 for a metal's p."}, "notes": ["Our DFT code projects the states on free atoms' orbitals, made orthogonal by Löwdin's method, and our own script averages over energy, so counts and shares are approximate.", "A shell's centre is the mean energy of the middle 80% of its filled states, over all its element's atoms, and its marks are the means around their 10% and 90% points. Its count includes its share of the bonds, so a formally empty shell has one too.", "Energies are from the Fermi level, and states are counted down to −12 eV, or −17 for Ba 5p, Ga 4s and Ga 4p. A shell may have gaps between its marks, so its centre is a mean and needn't be a level. Weight in a distant band can pull a mark far out, and the centre too.", "Densities of states are of both spins, and are converged to about 5%, except beside narrow peaks and in dips. Those at the Fermi level are averaged over about 0.1 eV, so beside a steep edge they take in its tail.", "The rest of the states lies in shells that aren't named, such as most elements' outer s, or in no orbital, as between the atoms. Most metals' empty p shells aren't projected on, so their neighbours' counts and shares take in part of that weight.", "The empty d shells of Ba and Ca are projected on for the shares, and not for the counts.", "The d shells of Ba and Ca are wide enough to take in part of the neighbours' states, so their weight at the Fermi level can be too high.", "These states are calculated without spin–orbit coupling, which would split Ba 5p."], "values": {"filled_shells": {"Ba 5p": {"electrons_per_atom": 6.0, "centre_eV": -13.8, "lower_mark_eV": -14.1, "upper_mark_eV": -13.6}, "Cu 3d": {"electrons_per_atom": 9.8, "centre_eV": -2.9, "lower_mark_eV": -3.3, "upper_mark_eV": -2.5}, "Ga 4s": {"electrons_per_atom": 1.6, "centre_eV": -6.03, "lower_mark_eV": -7.3, "upper_mark_eV": -2.1}, "Ga 4p": {"electrons_per_atom": 2.9, "centre_eV": -1.72, "lower_mark_eV": -4.1, "upper_mark_eV": -0.2}}, "states_at_the_fermi_level_per_eV_per_atom": 0.66, "mean_states_per_eV_per_atom_in_ranges_from_the_fermi_level": {"−1.5 to 0 eV": 0.51, "−0.3 to 0 eV": 0.8, "0 to 0.3 eV": 0.66, "0 to 1.5 eV": 0.49}, "shares_at_the_fermi_level_percent": {"Ga 4p": 57, "Ba 5d": 15, "Ca 3d": 12, "Cu 3d": 6, "Ga 4s": 2, "the rest": 9}, "states_at_the_fermi_level_per_eV_per_atom_of_its_element": {"Ba 5d": 0.59, "Ca 3d": 0.46, "Cu 3d": 0.12, "Ga 4s": 0.031, "Ga 4p": 1.14}}, "structure": {"cell": {"a": 4.409, "c": 8.255}, "sites": [["Ba", "1a", 0, 0, 0], ["Ca", "1b", 0, 0, 0.5], ["Cu", "2d", "1/3", "2/3", 0.302], ["Ga", "2d", "1/3", "2/3", 0.7036]], "relaxed_in": "r²SCAN", "starting_structure": "a calculated one from the Alexandria database"}, "ground_state": {"method": "r²SCAN", "program": "our DFT code", "energy_above_hull_meV_per_atom": 79, "magnetic_order": "none"}, "notes_on_the_results": {"notes": ["Within 1.5 eV of the Fermi level the density of states, per eV and atom and averaged over about 0.1 eV, is highest (0.85) at −0.20 eV. It stays above half of that from −0.97 to +0.88 eV. Within 1.5 eV of the Fermi level it is lowest (0.22) at +1.05 eV."]}, "run_times": {"this_property": ["Our DFT code, r²SCAN single point with density of states, 2 runs (6 atoms, 405 k-points, 2,312-point k-mesh for the density of states): 20 to 21 s each on 16 vCPUs (Intel Xeon).", "Of these, the runs added for the analysis of the shells (methods run: r²SCAN) used 5.3 vCPU-minutes.", "Of these, the runs added for the analysis of the Fermi level (methods run: r²SCAN) used 5.6 vCPU-minutes.", "A calculation may also rest on runs that weren't added for it."]}}